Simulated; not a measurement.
{"formula": "Y3Al5O12", "space_group": "Ia-3d", "property": "the elastic constants, and the bulk, shear and Young's moduli", "method": {"name": "small strains, starting from the crystal as relaxed in vdW-DF3-opt2", "program": "VASP 6.6.1", "run_in": "vdW-DF3-opt2", "as_run": ["VASP strained the relaxed crystal, in vdW-DF3-opt2."], "in_general": "The cell is strained slightly along each independent direction, its atoms are relaxed, and the elastic constants are read from the stresses, in the ground state's own method and magnetic order. The moduli are Hill's means for a dense polycrystal at 0 K. They say how a perfect crystal gives at first, and nothing of when it yields or breaks. Our DFT code, VASP or ABINIT gives the forces and stresses, and our own scripts fit the constants to them. Outside our DFT code they also relax the atoms, and they correct VASP's stress for its cutoff."}, "notes": ["VASP strained the relaxed crystal, in vdW-DF3-opt2."], "values": {"bulk_modulus_in_GPa": 179, "shear_modulus_in_GPa": 107, "Young's_modulus_in_GPa": 267}, "structure": {"cell": {"a": 12.036}, "sites": [["Y", "24c", 0.125, 0, 0.25], ["Al", "16a", 0, 0, 0], ["Al", "24d", 0.375, 0, 0.25], ["O", "96h", 0.0304, 0.0512, 0.6489]], "relaxed_in": "vdW-DF3-opt2", "starting_structure": "a measured one from the Crystallography Open Database"}, "notes_on_the_results": {"notes": ["Elastic constants in GPa (atoms relaxed under strains of about 1%): C₁₁ = 318, C₁₂ = 109, C₄₄ = 108.", "A polycrystal, by Hill's mean: bulk modulus 179 GPa, shear modulus 107 GPa, Young's modulus 267 GPa, Poisson's ratio 0.25."]}, "run_times": {"this_calculation": ["The learned potential PET-OMat, finite-difference Hessian to precondition DFT's relaxation, 2 runs (80 atoms): 32 to 34 s each on 4 vCPUs (AMD EPYC).", "VASP, vdW-DF3-opt2 relaxation in a fixed cell for the elastic constants, 2 runs (80 atoms, 3×3×3 k-mesh): 1.9 h (9 steps) and 2.2 h (10 steps) on 32 vCPUs (AMD EPYC).", "Together these used 131 vCPU-hours."]}}